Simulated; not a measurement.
{"formula": "Cu2ZnSiSeS3", "space_group": "Cm", "property": "infrared spectrum", "method": {"name": "r²SCAN, from the harmonic vibrations at Γ and the Born charges", "program": "dft", "known_error": "In our tests of r²SCAN on 200 measured infrared and Raman lines of 41 crystals, half of the frequencies were within 1.6% and nine in ten within 7%, soft ones worst, but no intensity was compared with a measurement."}, "notes": ["By symmetry, the optical modes are 12A′ + 9A″, seen in both Raman and infrared spectra.", "Only a few kinds of bond are examined in naming a mode's motion, so it may also stretch others.", "The lines are at their harmonic, transverse frequencies. Stability away from Γ wasn't calculated. Intensities are areas, averaged over directions and for a mole of the formula as it's written. A relative one has the largest as 100. Brackets give the direction of the field that is absorbed. Only the main shares of the kinetic energy are given.", "The remaining notes are on the crystal's structure and ground state.", "r²SCAN puts Cu's and Ag's filled d levels too high, so such a compound's gap is typically 0.6 to 1.1 eV too narrow, and can close."], "caution": "Some of these results are doubtful; see the notes after them.", "values": {"infrared_active_lines": 21, "strongest_line_cm-1": 464, "its_intensity_km_per_mol": 543, "total_intensity_km_per_mol": 2116, "highest_polar_longitudinal_frequency_cm-1": 515, "lines": [{"frequency_cm-1": 78, "symmetry": "A′ (⊥ b)", "relative_intensity": 1, "raman_active": true, "kinetic_energy": "Cu 45%, Zn 30%"}, {"frequency_cm-1": 79, "symmetry": "A″ (∥ b)", "relative_intensity": 0, "raman_active": true, "kinetic_energy": "Zn 41%, Cu 35%"}, {"frequency_cm-1": 90, "symmetry": "A″ (∥ b)", "relative_intensity": 0, "raman_active": true, "kinetic_energy": "Cu 84%"}, {"frequency_cm-1": 109, "symmetry": "A′ (⊥ b)", "relative_intensity": 0, "raman_active": true, "kinetic_energy": "Cu 72%"}, {"frequency_cm-1": 118, "symmetry": "A″ (∥ b)", "relative_intensity": 0, "raman_active": true, "kinetic_energy": "Cu 85%"}, {"frequency_cm-1": 118, "symmetry": "A′ (⊥ b)", "relative_intensity": 0, "raman_active": true, "kinetic_energy": "Zn 61%, Cu 16%"}, {"frequency_cm-1": 163, "symmetry": "A′ (⊥ b)", "relative_intensity": 6, "raman_active": true, "kinetic_energy": "Cu 51%, Se 35%"}, {"frequency_cm-1": 182, "symmetry": "A″ (∥ b)", "relative_intensity": 17, "raman_active": true, "kinetic_energy": "Se 38%, Cu 36%"}, {"frequency_cm-1": 193, "symmetry": "A′ (⊥ b)", "relative_intensity": 19, "raman_active": true, "kinetic_energy": "Zn 35%, Cu 21%, Se 18%"}, {"frequency_cm-1": 216, "symmetry": "A″ (∥ b)", "relative_intensity": 4, "raman_active": true, "kinetic_energy": "S 30%, Se 30%, Zn 16%"}, {"frequency_cm-1": 221, "symmetry": "A′ (⊥ b)", "relative_intensity": 4, "raman_active": true, "kinetic_energy": "Se 46%, S 23%"}, {"frequency_cm-1": 274, "symmetry": "A′ (⊥ b)", "relative_intensity": 10, "raman_active": true, "kinetic_energy": "S 72%, Cu 16%", "motion": "stretches Cu–S"}, {"frequency_cm-1": 281, "symmetry": "A″ (∥ b)", "relative_intensity": 2, "raman_active": true, "kinetic_energy": "S 92%", "motion": "stretches Cu–S"}, {"frequency_cm-1": 285, "symmetry": "A″ (∥ b)", "relative_intensity": 24, "raman_active": true, "kinetic_energy": "S 84%"}, {"frequency_cm-1": 300, "symmetry": "A′ (⊥ b)", "relative_intensity": 5, "raman_active": true, "kinetic_energy": "S 82%"}, {"frequency_cm-1": 309, "symmetry": "A′ (⊥ b)", "relative_intensity": 9, "raman_active": true, "kinetic_energy": "S 86%"}, {"frequency_cm-1": 320, "symmetry": "A″ (∥ b)", "relative_intensity": 0, "raman_active": true, "kinetic_energy": "S 89%", "motion": "stretches Cu–S"}, {"frequency_cm-1": 339, "symmetry": "A′ (⊥ b)", "relative_intensity": 11, "raman_active": true, "kinetic_energy": "S 75%"}, {"frequency_cm-1": 436, "symmetry": "A′ (⊥ b)", "relative_intensity": 79, "raman_active": true, "kinetic_energy": "Si 64%, S 32%", "motion": "stretches Si–S"}, {"frequency_cm-1": 464, "symmetry": "A″ (∥ b)", "relative_intensity": 100, "raman_active": true, "kinetic_energy": "Si 60%, S 39%", "motion": "stretches Si–S"}, {"frequency_cm-1": 490, "symmetry": "A′ (⊥ b)", "relative_intensity": 96, "raman_active": true, "kinetic_energy": "Si 62%, S 37%", "motion": "stretches Si–S"}]}, "structure": {"cell": {"a": 7.52, "b": 7.457, "c": 6.494, "beta": 125}, "sites": [["Cu", "4b", 0, 0.2341, 0], ["Zn", "2a", 0.4942, 0, 0.4802], ["Si", "2a", 0.9834, 0, 0.4815], ["Se", "2a", 0.3543, 0, 0.7406], ["S", "2a", 0.8759, 0, 0.7255], ["S", "4b", 0.3677, 0.2673, 0.2394]], "relaxed_in": "r²SCAN", "starting_structure": "a calculated one from the Open Quantum Materials Database"}, "ground_state": {"method": "r²SCAN", "program": "dft", "energy_above_hull_meV_per_atom": 10, "magnetic_order": "none"}, "notes_on_the_results": {"notes": ["The second strongest line, at 490 cm⁻¹, is 96% as strong as the strongest, so a small error could make them change places.", "The Born charges, as means over directions and each element's atoms, are 0.67 for Cu, 2.17 for Zn, 2.92 for Si, −1.44 for Se and −1.66 for S. A line's dipole needn't follow from the mean Born charges, since their principal values run from 1.64 to 2.44 for Zn, from −2.21 to −0.86 for Se and from −2.56 to −0.99 for S."]}, "run_times": {"this_property": ["r²SCAN DFPT Γ-point phonons, permittivity and Born charges with their ground state (8 atoms, 147 k-points, further k-points of its own for the field's response): 67 s on 16 vCPUs (AMD EPYC)."]}}